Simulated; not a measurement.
{"material": "amorphous AlTaO₄ on 4H-SiC", "family": "amorphous insulators on GaN and silicon carbide", "design": {"channel": "4H-SiC", "host": "Al", "guest": "Ta", "share": 0.5, "nitrogen": 0}, "what": "one periodic stack of amorphous AlTaO₄ and 4H-SiC(0001), with two interfaces", "formula": "Al17Ta17C120H24O80Si120", "method": "Quenched from the melt with the learned potential PET-MAD, and partly relaxed in r²SCAN with the channel's inner planes held. The barriers use this stack's line-up, HSE06 edges for the channel, and dielectric-dependent PBE0 edges for the vibrating glass. The channel is two mirrored halves, whose backs are capped with hydrogen and face each other across a gap.", "check_against_measurements": {"summary": "Barriers for holes were compared with 18 photoemission values from three groups, mostly of simple oxides on GaN. A change of insulator within one group's values was 0.63 eV off, against 1.03 eV for predicting no change, but among the metal oxides alone it was hardly better than predicting no change. Barriers for electrons failed the same check (1.6 eV off, no better than no change), and oxynitrides, the interface's own dipole and the other properties are unchecked.", "properties": {"barrier for holes": {"bar": "missed, with an error in a change of 0.63 eV, where 0.5 was allowed and predicting no change gives 1.03", "least_change_taken_as_resolved": "0.65 eV"}}, "failed": {"barrier for electrons": "an error in a change of 1.63 eV, against a bar of 0.50 and 1.60 for predicting no change"}}, "known_limit": "Against 12 measured cases on GaN and SiC, ten of this method's conduction edges were within about 0.8 eV, as often high as low. MgO's was about 3 eV too low, and that of an oxide of Al and Ti 1.5 eV too high. So a change in the barrier for electrons between insulators was no better than predicting none.", "caveats": ["By our own rule, a cell is partly crystallised if its cations' strongest Bragg peak is over half a perfect crystal's. Glassy ones have 0.15 to 0.4 of it, and some lie between.", "The hybrid's gaps of these glasses can miss those of real films by about 2 eV either way. Silica's is 9.9 eV against a measured 8.9 (Afanas'ev and Stesmans, 2000), and MgO's barriers on GaN are 2.3 eV for holes and 0.1 for electrons, against a measured 1.2 and 2.8 (Supardan and colleagues, 2019)."], "against_photoemission": "This very pair wasn't compared. In the check's Al₂O₃ on 4H-SiC, the insulator's conduction edge over the channel's valence edge is 0.82 eV below one group's measured value, and the barrier for holes is 0.71 eV above one group's measured value. In the check's Al₂Hf₂O₇ on 4H-SiC, the insulator's conduction edge over the channel's valence edge is 0.24 eV below one group's measured value, and the barrier for holes is 1.01 eV above one group's measured value. This design may miss by another amount.", "quench_ps": 13.8, "partly_crystallised": false, "strongest_bragg_peak_of_the_cations": 0.311, "barriers_ev": {"electrons": 0.562, "holes": 2.662}, "r2scan_gap_at_one_k_point_ev": 1.915, "largest_force_left_ev_angstrom": 0.094, "structure_from_learned_potential": {"lattice_angstrom": [[9.228, 5.328, 0.0], [-9.228, 5.328, 0.0], [0.0, 0.0, 46.935]], "sites_fractional": [["Si", 0.0014, 0.5003, 0.5852], ["Si", 0.1707, 0.834, 0.5837], ["Si", 0.0014, 0.0005, 0.5839], ["Si", 0.1677, 0.337, 0.5855], ["Si", 0.3327, 0.6657, 0.5851], ["Si", 0.3357, 0.1688, 0.5836], ["Si", 0.5067, 0.5013, 0.5843], ["Si", 0.6685, 0.8371, 0.584], ["Si", 0.5005, 0.0001, 0.5832], ["Si", 0.6697, 0.3379, 0.5835], ["Si", 0.8354, 0.6706, 0.5834], ["Si", 0.8331, 0.17, 0.5838], ["C", 0.1671, 0.6654, 0.5708], ["C", 0.335, 0.0009, 0.5702], ["C", 0.167, 0.1692, 0.5715], ["C", 0.3362, 0.501, 0.5718], ["C", 0.4997, 0.8324, 0.5708], ["C", 0.5024, 0.3339, 0.5698], ["C", 0.6697, 0.6718, 0.5701], ["C", 0.8351, 0.0034, 0.5707], ["C", 0.6664, 0.1682, 0.5704], ["C", 0.837, 0.504, 0.5705], ["C", 0.0037, 0.8352, 0.5706], ["C", 0.0009, 0.3345, 0.5709], ["Si", 0.1663, 0.666, 0.5306], ["Si", 0.3337, 0.0001, 0.5302], ["Si", 0.1664, 0.1675, 0.5308], ["Si", 0.3337, 0.5002, 0.531], ["Si", 0.4996, 0.8325, 0.5305], ["Si", 0.5005, 0.3334, 0.5302], ["Si", 0.6669, 0.6676, 0.5303], ["Si", 0.8337, 0.0007, 0.5304], ["Si", 0.6663, 0.167, 0.5302], ["Si", 0.8342, 0.5009, 0.5304], ["Si", 0.0006, 0.8335, 0.5303], ["Si", 0.0002, 0.3335, 0.5306], ["C", 0.1667, 0.5, 0.5169], ["C", 0.3333, 0.8333, 0.5169], ["C", 0.1667, 1.0, 0.5169], ["C", 0.3333, 0.3333, 0.5169], ["C", 0.5, 0.6667, 0.5169], ["C", 0.5, 0.1667, 0.5169], ["C", 0.6667, 0.5, 0.5169], ["C", 0.8333, 0.8333, 0.5169], ["C", 0.6667, 1.0, 0.5169], ["C", 0.8333, 0.3333, 0.5169], ["C", 0.0, 0.6667, 0.5169], ["C", 0.0, 0.1667, 0.5169], ["Si", 0.1667, 0.5, 0.4766], ["Si", 0.3333, 0.8333, 0.4766], ["Si", 0.1667, 1.0, 0.4766], ["Si", 0.3333, 0.3333, 0.4766], ["Si", 0.5, 0.6667, 0.4766], ["Si", 0.5, 0.1667, 0.4766], ["Si", 0.6667, 0.5, 0.4766], ["Si", 0.8333, 0.8333, 0.4766], ["Si", 0.6667, 1.0, 0.4766], ["Si", 0.8333, 0.3333, 0.4766], ["Si", 0.0, 0.6667, 0.4766], ["Si", 0.0, 0.1667, 0.4766], ["C", 0.1667, 0.6667, 0.4631], ["C", 0.3333, 0.0, 0.4631], ["C", 0.1667, 0.1667, 0.4631], ["C", 0.3333, 0.5, 0.4631], ["C", 0.5, 0.8333, 0.4631], ["C", 0.5, 0.3333, 0.4631], ["C", 0.6667, 0.6667, 0.4631], ["C", 0.8333, 0.0, 0.4631], ["C", 0.6667, 0.1667, 0.4631], ["C", 0.8333, 0.5, 0.4631], ["C", 0.0, 0.8333, 0.4631], ["C", 0.0, 0.3333, 0.4631], ["Si", 0.1667, 0.6667, 0.4229], ["Si", 0.3333, 0.0, 0.4229], ["Si", 0.1667, 0.1667, 0.4229], ["Si", 0.3333, 0.5, 0.4229], ["Si", 0.5, 0.8333, 0.4229], ["Si", 0.5, 0.3333, 0.4229], ["Si", 0.6667, 0.6667, 0.4229], ["Si", 0.8333, 0.0, 0.4229], ["Si", 0.6667, 0.1667, 0.4229], ["Si", 0.8333, 0.5, 0.4229], ["Si", 0.0, 0.8333, 0.4229], ["Si", 0.0, 0.3333, 0.4229], ["C", 1.0, 0.5, 0.4096], ["C", 0.1667, 0.8333, 0.4096], ["C", 0.0, 0.0, 0.4096], ["C", 0.1667, 0.3333, 0.4096], ["C", 0.3333, 0.6667, 0.4096], ["C", 0.3333, 0.1667, 0.4096], ["C", 0.5, 0.5, 0.4096], ["C", 0.6667, 0.8333, 0.4096], ["C", 0.5, 1.0, 0.4096], ["C", 0.6667, 0.3333, 0.4096], ["C", 0.8333, 0.6667, 0.4096], ["C", 0.8333, 0.1667, 0.4096], ["Si", 1.0, 0.5, 0.3693], ["Si", 0.1667, 0.8333, 0.3693], ["Si", 0.0, 0.0, 0.3693], ["Si", 0.1667, 0.3333, 0.3693], ["Si", 0.3333, 0.6667, 0.3693], ["Si", 0.3333, 0.1667, 0.3693], ["Si", 0.5, 0.5, 0.3693], ["Si", 0.6667, 0.8333, 0.3693], ["Si", 0.5, 1.0, 0.3693], ["Si", 0.6667, 0.3333, 0.3693], ["Si", 0.8333, 0.6667, 0.3693], ["Si", 0.8333, 0.1667, 0.3693], ["C", 0.1667, 0.6667, 0.3559], ["C", 0.3333, 0.0, 0.3559], ["C", 0.1667, 0.1667, 0.3559], ["C", 0.3333, 0.5, 0.3559], ["C", 0.5, 0.8333, 0.3559], ["C", 0.5, 0.3333, 0.3559], ["C", 0.6667, 0.6667, 0.3559], ["C", 0.8333, 0.0, 0.3559], ["C", 0.6667, 0.1667, 0.3559], ["C", 0.8333, 0.5, 0.3559], ["C", 0.0, 0.8333, 0.3559], ["C", 0.0, 0.3333, 0.3559], ["H", 0.1667, 0.6667, 0.3331], ["H", 0.3333, 0.0, 0.3331], ["H", 0.1667, 0.1667, 0.3331], ["H", 0.3333, 0.5, 0.3331], ["H", 0.5, 0.8333, 0.3331], ["H", 0.5, 0.3333, 0.3331], ["H", 0.6667, 0.6667, 0.3331], ["H", 0.8333, 0.0, 0.3331], ["H", 0.6667, 0.1667, 0.3331], ["H", 0.8333, 0.5, 0.3331], ["H", 0.0, 0.8333, 0.3331], ["H", 0.0, 0.3333, 0.3331], ["Si", 0.9955, 0.4998, 0.0006], ["Si", 0.1754, 0.8399, 0.9999], ["Si", 0.9978, 0.9996, 0.0072], ["Si", 0.1615, 0.331, 0.0021], ["Si", 0.3252, 0.6662, 0.9996], ["Si", 0.3354, 0.1688, 1.0], ["Si", 0.4873, 0.4994, 0.9971], ["Si", 0.6641, 0.8377, 0.9965], ["Si", 0.504, 0.01, 0.9994], ["Si", 0.6653, 0.3381, 0.0006], ["Si", 0.8332, 0.6629, 0.9963], ["Si", 0.8345, 0.1734, 0.0012], ["C", 0.1641, 0.6688, 0.0137], ["C", 0.3375, 0.0053, 0.0142], ["C", 0.1662, 0.1658, 0.0139], ["C", 0.3275, 0.5018, 0.0137], ["C", 0.4967, 0.8353, 0.0112], ["C", 0.4966, 0.3388, 0.0133], ["C", 0.6643, 0.6681, 0.0091], ["C", 0.8307, 0.0003, 0.0133], ["C", 0.6672, 0.1707, 0.0145], ["C", 0.8313, 0.5027, 0.014], ["C", 0.0004, 0.8329, 0.0117], ["C", 0.9994, 0.3354, 0.0147], ["Si", 0.1668, 0.667, 0.0536], ["Si", 0.3352, 0.0012, 0.0538], ["Si", 0.1674, 0.1669, 0.0546], ["Si", 0.3328, 0.5011, 0.0536], ["Si", 0.4991, 0.8334, 0.0527], ["Si", 0.4998, 0.335, 0.0532], ["Si", 0.6658, 0.6661, 0.0517], ["Si", 0.8319, 0.9995, 0.0541], ["Si", 0.6664, 0.1675, 0.0539], ["Si", 0.8325, 0.5004, 0.0535], ["Si", 0.9998, 0.832, 0.0536], ["Si", 0.9997, 0.3343, 0.0542], ["C", 0.1667, 0.5, 0.0669], ["C", 0.3333, 0.8333, 0.0669], ["C", 0.1667, 1.0, 0.0669], ["C", 0.3333, 0.3333, 0.0669], ["C", 0.5, 0.6667, 0.0669], ["C", 0.5, 0.1667, 0.0669], ["C", 0.6667, 0.5, 0.0669], ["C", 0.8333, 0.8333, 0.0669], ["C", 0.6667, 1.0, 0.0669], ["C", 0.8333, 0.3333, 0.0669], ["C", 0.0, 0.6667, 0.0669], ["C", 0.0, 0.1667, 0.0669], ["Si", 0.1667, 0.5, 0.1073], ["Si", 0.3333, 0.8333, 0.1073], ["Si", 0.1667, 1.0, 0.1073], ["Si", 0.3333, 0.3333, 0.1073], ["Si", 0.5, 0.6667, 0.1073], ["Si", 0.5, 0.1667, 0.1073], ["Si", 0.6667, 0.5, 0.1073], ["Si", 0.8333, 0.8333, 0.1073], ["Si", 0.6667, 1.0, 0.1073], ["Si", 0.8333, 0.3333, 0.1073], ["Si", 0.0, 0.6667, 0.1073], ["Si", 0.0, 0.1667, 0.1073], ["C", 0.1667, 0.6667, 0.1207], ["C", 0.3333, 0.0, 0.1207], ["C", 0.1667, 0.1667, 0.1207], ["C", 0.3333, 0.5, 0.1207], ["C", 0.5, 0.8333, 0.1207], ["C", 0.5, 0.3333, 0.1207], ["C", 0.6667, 0.6667, 0.1207], ["C", 0.8333, 0.0, 0.1207], ["C", 0.6667, 0.1667, 0.1207], ["C", 0.8333, 0.5, 0.1207], ["C", 0.0, 0.8333, 0.1207], ["C", 0.0, 0.3333, 0.1207], ["Si", 0.1667, 0.6667, 0.1609], ["Si", 0.3333, 0.0, 0.1609], ["Si", 0.1667, 0.1667, 0.1609], ["Si", 0.3333, 0.5, 0.1609], ["Si", 0.5, 0.8333, 0.1609], ["Si", 0.5, 0.3333, 0.1609], ["Si", 0.6667, 0.6667, 0.1609], ["Si", 0.8333, 0.0, 0.1609], ["Si", 0.6667, 0.1667, 0.1609], ["Si", 0.8333, 0.5, 0.1609], ["Si", 0.0, 0.8333, 0.1609], ["Si", 0.0, 0.3333, 0.1609], ["C", 1.0, 0.5, 0.1742], ["C", 0.1667, 0.8333, 0.1742], ["C", 0.0, 0.0, 0.1742], ["C", 0.1667, 0.3333, 0.1742], ["C", 0.3333, 0.6667, 0.1742], ["C", 0.3333, 0.1667, 0.1742], ["C", 0.5, 0.5, 0.1742], ["C", 0.6667, 0.8333, 0.1742], ["C", 0.5, 1.0, 0.1742], ["C", 0.6667, 0.3333, 0.1742], ["C", 0.8333, 0.6667, 0.1742], ["C", 0.8333, 0.1667, 0.1742], ["Si", 1.0, 0.5, 0.2146], ["Si", 0.1667, 0.8333, 0.2146], ["Si", 0.0, 0.0, 0.2146], ["Si", 0.1667, 0.3333, 0.2146], ["Si", 0.3333, 0.6667, 0.2146], ["Si", 0.3333, 0.1667, 0.2146], ["Si", 0.5, 0.5, 0.2146], ["Si", 0.6667, 0.8333, 0.2146], ["Si", 0.5, 1.0, 0.2146], ["Si", 0.6667, 0.3333, 0.2146], ["Si", 0.8333, 0.6667, 0.2146], ["Si", 0.8333, 0.1667, 0.2146], ["C", 0.1667, 0.6667, 0.228], ["C", 0.3333, 0.0, 0.228], ["C", 0.1667, 0.1667, 0.228], ["C", 0.3333, 0.5, 0.228], ["C", 0.5, 0.8333, 0.228], ["C", 0.5, 0.3333, 0.228], ["C", 0.6667, 0.6667, 0.228], ["C", 0.8333, 0.0, 0.228], ["C", 0.6667, 0.1667, 0.228], ["C", 0.8333, 0.5, 0.228], ["C", 0.0, 0.8333, 0.228], ["C", 0.0, 0.3333, 0.228], ["H", 0.1667, 0.6667, 0.2508], ["H", 0.3333, 0.0, 0.2508], ["H", 0.1667, 0.1667, 0.2508], ["H", 0.3333, 0.5, 0.2508], ["H", 0.5, 0.8333, 0.2508], ["H", 0.5, 0.3333, 0.2508], ["H", 0.6667, 0.6667, 0.2508], ["H", 0.8333, 0.0, 0.2508], ["H", 0.6667, 0.1667, 0.2508], ["H", 0.8333, 0.5, 0.2508], ["H", 0.0, 0.8333, 0.2508], ["H", 0.0, 0.3333, 0.2508], ["O", 0.6946, 0.6607, 0.6631], ["O", 0.7997, 0.8165, 0.7243], ["Al", 0.1195, 0.3235, 0.8456], ["O", 0.8561, 0.6578, 0.9624], ["O", 0.0276, 0.1923, 0.8197], ["Al", 0.6476, 0.3679, 0.8942], ["O", 0.1576, 0.3137, 0.9675], ["Al", 0.8418, 0.3564, 0.6415], ["O", 0.0584, 0.1333, 0.7202], ["O", 0.3612, 0.4939, 0.9089], ["O", 0.2687, 0.0205, 0.7232], ["O", 0.214, 0.6334, 0.7472], ["O", 0.5383, 0.4212, 0.8014], ["O", 0.8143, 0.1761, 0.6188], ["Al", 0.5816, 0.6065, 0.7998], ["O", 0.9815, 0.2986, 0.8687], ["O", 0.6823, 0.859, 0.6192], ["O", 0.6312, 0.4905, 0.7059], ["O", 0.2959, 0.8975, 0.8659], ["O", 0.9656, 0.99, 0.7709], ["Ta", 0.9763, 0.8296, 0.7925], ["O", 0.3142, 0.6539, 0.863], ["Ta", 0.2641, 0.9102, 0.8284], ["O", 0.9741, 0.4199, 0.7246], ["O", 0.2994, 0.6507, 0.9625], ["O", 0.7987, 0.4759, 0.6645], ["Al", 0.6893, 0.035, 0.9481], ["O", 0.6913, 0.1977, 0.6638], ["Al", 0.8911, 0.0002, 0.7347], ["Al", 0.076, 0.1677, 0.7857], ["O", 0.0708, 0.3879, 0.922], ["Ta", 0.9508, 0.3455, 0.7988], ["O", 0.3192, 0.7874, 0.8111], ["O", 0.1379, 0.4699, 0.8206], ["O", 0.6926, 0.3588, 0.6182], ["Al", 0.6367, 0.1671, 0.8427], ["O", 0.4792, 0.8989, 0.7363], ["O", 0.9745, 0.339, 0.6662], ["O", 0.775, 0.7155, 0.7974], ["O", 0.292, 0.3749, 0.8567], ["O", 0.3434, 0.1658, 0.9659], ["Ta", 0.4064, 0.6951, 0.7426], ["Ta", 0.8906, 0.3056, 0.9015], ["O", 0.5049, 0.8796, 0.6659], ["O", 0.5282, 0.0401, 0.9635], ["O", 0.4757, 0.1529, 0.7684], ["Ta", 0.4203, 0.4321, 0.6923], ["O", 0.2605, 0.2112, 0.6766], ["Al", 0.9352, 0.5771, 0.9408], ["Al", 0.657, 0.3395, 0.6853], ["O", 0.4379, 0.4939, 0.9636], ["O", 0.7604, 0.1204, 0.9147], ["Al", 0.2225, 0.1507, 0.7116], ["O", 0.9858, 0.9775, 0.6186], ["Al", 0.021, 0.5852, 0.746], ["Ta", 0.3197, 0.8339, 0.6468], ["O", 0.5864, 0.2088, 0.7127], ["Ta", 0.6686, 0.0225, 0.6473], ["O", 0.2049, 0.6603, 0.6674], ["Ta", 0.2592, 0.4703, 0.9422], ["Ta", 0.4512, 0.0616, 0.7335], ["Al", 0.5019, 0.1971, 0.9487], ["O", 0.0401, 0.7524, 0.7668], ["Ta", 0.4479, 0.84, 0.8797], ["O", 0.5167, 0.3396, 0.6638], ["O", 0.4765, 0.6164, 0.8286], ["O", 0.5343, 0.5007, 0.6175], ["O", 0.2064, 0.8538, 0.9665], ["O", 0.7674, 0.2349, 0.8148], ["O", 0.3348, 0.1662, 0.6174], ["O", 0.9558, 0.8327, 0.675], ["O", 0.4498, 0.6102, 0.7132], ["O", 0.8334, 0.1692, 0.9674], ["Al", 0.6729, 0.5055, 0.639], ["O", 0.8084, 0.9851, 0.6644], ["O", 0.562, 0.7471, 0.8838], ["O", 0.9929, 0.2582, 0.7691], ["O", 0.6674, 0.8723, 0.9627], ["O", 0.2636, 0.265, 0.7816], ["O", 0.7217, 0.2915, 0.8707], ["O", 0.9399, 0.4834, 0.7781], ["O", 0.1651, 0.3545, 0.6203], ["O", 0.0916, 0.6749, 0.9211], ["O", 0.3192, 0.6664, 0.6202], ["O", 0.5907, 0.483, 0.8779], ["O", 0.4891, 0.6565, 0.7736], ["O", 0.5142, 0.2314, 0.9136], ["Al", 0.3581, 0.1675, 0.6529], ["Ta", 0.8104, 0.6803, 0.7009], ["O", 0.9975, 0.4854, 0.6202], ["O", 0.6545, 0.3338, 0.9665], ["O", 0.9313, 0.6347, 0.7197], ["O", 0.3387, 0.0009, 0.6644], ["O", 0.1932, 0.3991, 0.6937], ["Ta", 0.1907, 0.4801, 0.6526], ["Al", 0.2486, 0.7757, 0.9387], ["Al", 0.3127, 0.6305, 0.8258], ["O", 0.5024, 0.9865, 0.6185], ["O", 0.0552, 0.7934, 0.8266], ["O", 0.3616, 0.3159, 0.7249], ["O", 0.8218, 0.4409, 0.9143], ["O", 0.377, 0.5132, 0.6588], ["O", 0.1894, 0.8348, 0.6183], ["Ta", 0.9868, 0.2815, 0.7056], ["O", 0.2069, 0.0278, 0.8034], ["O", 0.8226, 0.11, 0.7208], ["O", 0.4077, 0.857, 0.9178], ["Ta", 0.845, 0.845, 0.6453], ["Ta", 0.4579, 0.5441, 0.8721], ["Ta", 0.4028, 0.2275, 0.7965], ["O", 0.9912, 0.4949, 0.9668], ["O", 0.8269, 0.6753, 0.6187], ["O", 0.579, 0.9949, 0.8572], ["O", 0.4544, 0.1288, 0.8275]]}, "structure_after_r2scan": {"lattice_angstrom": [[9.228, 5.328, 0.0], [-9.228, 5.328, 0.0], [0.0, 0.0, 46.935]], "sites_fractional": [["Si", 0.0007, 0.498, 0.5849], ["Si", 0.1703, 0.8318, 0.5835], ["Si", 0.001, 0.9979, 0.5836], ["Si", 0.1675, 0.3348, 0.5851], ["Si", 0.3327, 0.6636, 0.5847], ["Si", 0.3355, 0.1665, 0.5835], ["Si", 0.506, 0.4989, 0.5842], ["Si", 0.6682, 0.8347, 0.5836], ["Si", 0.5001, 0.9978, 0.5829], ["Si", 0.6691, 0.3354, 0.5831], ["Si", 0.8347, 0.6678, 0.5829], ["Si", 0.8329, 0.1678, 0.5833], ["C", 0.1667, 0.6636, 0.5708], ["C", 0.3347, 0.9992, 0.5702], ["C", 0.1667, 0.1671, 0.5716], ["C", 0.3362, 0.4992, 0.5717], ["C", 0.4997, 0.8307, 0.5707], ["C", 0.5017, 0.3318, 0.5698], ["C", 0.6689, 0.6694, 0.5701], ["C", 0.8352, 0.0015, 0.5707], ["C", 0.666, 0.1663, 0.5704], ["C", 0.8364, 0.5018, 0.5704], ["C", 0.0034, 0.833, 0.5706], ["C", 0.0007, 0.3326, 0.5707], ["Si", 0.1663, 0.6656, 0.5305], ["Si", 0.3338, 0.9999, 0.5301], ["Si", 0.1663, 0.167, 0.5307], ["Si", 0.3338, 0.4998, 0.5309], ["Si", 0.4996, 0.8321, 0.5304], ["Si", 0.5003, 0.3329, 0.5302], ["Si", 0.6668, 0.6672, 0.5302], ["Si", 0.8338, 0.0004, 0.5303], ["Si", 0.6661, 0.1666, 0.5301], ["Si", 0.8342, 0.5006, 0.5303], ["Si", 0.0007, 0.833, 0.5302], ["Si", 0.0002, 0.3332, 0.5305], ["C", 0.1667, 0.5, 0.5169], ["C", 0.3333, 0.8333, 0.5169], ["C", 0.1667, 1.0, 0.5169], ["C", 0.3333, 0.3333, 0.5169], ["C", 0.5, 0.6667, 0.5169], ["C", 0.5, 0.1667, 0.5169], ["C", 0.6667, 0.5, 0.5169], ["C", 0.8333, 0.8333, 0.5169], ["C", 0.6667, 1.0, 0.5169], ["C", 0.8333, 0.3333, 0.5169], ["C", 0.0, 0.6667, 0.5169], ["C", 0.0, 0.1667, 0.5169], ["Si", 0.1667, 0.5, 0.4766], ["Si", 0.3333, 0.8333, 0.4766], ["Si", 0.1667, 1.0, 0.4766], ["Si", 0.3333, 0.3333, 0.4766], ["Si", 0.5, 0.6667, 0.4766], ["Si", 0.5, 0.1667, 0.4766], ["Si", 0.6667, 0.5, 0.4766], ["Si", 0.8333, 0.8333, 0.4766], ["Si", 0.6667, 1.0, 0.4766], ["Si", 0.8333, 0.3333, 0.4766], ["Si", 0.0, 0.6667, 0.4766], ["Si", 0.0, 0.1667, 0.4766], ["C", 0.1667, 0.6667, 0.4631], ["C", 0.3333, 0.0, 0.4631], ["C", 0.1667, 0.1667, 0.4631], ["C", 0.3333, 0.5, 0.4631], ["C", 0.5, 0.8333, 0.4631], ["C", 0.5, 0.3333, 0.4631], ["C", 0.6667, 0.6667, 0.4631], ["C", 0.8333, 0.0, 0.4631], ["C", 0.6667, 0.1667, 0.4631], ["C", 0.8333, 0.5, 0.4631], ["C", 0.0, 0.8333, 0.4631], ["C", 0.0, 0.3333, 0.4631], ["Si", 0.1667, 0.6667, 0.4229], ["Si", 0.3333, 0.0, 0.4229], ["Si", 0.1667, 0.1667, 0.4229], ["Si", 0.3333, 0.5, 0.4229], ["Si", 0.5, 0.8333, 0.4229], ["Si", 0.5, 0.3333, 0.4229], ["Si", 0.6667, 0.6667, 0.4229], ["Si", 0.8333, 0.0, 0.4229], ["Si", 0.6667, 0.1667, 0.4229], ["Si", 0.8333, 0.5, 0.4229], ["Si", 0.0, 0.8333, 0.4229], ["Si", 0.0, 0.3333, 0.4229], ["C", 1.0, 0.5, 0.4096], ["C", 0.1667, 0.8333, 0.4096], ["C", 0.0, 0.0, 0.4096], ["C", 0.1667, 0.3333, 0.4096], ["C", 0.3333, 0.6667, 0.4096], ["C", 0.3333, 0.1667, 0.4096], ["C", 0.5, 0.5, 0.4096], ["C", 0.6667, 0.8333, 0.4096], ["C", 0.5, 1.0, 0.4096], ["C", 0.6667, 0.3333, 0.4096], ["C", 0.8333, 0.6667, 0.4096], ["C", 0.8333, 0.1667, 0.4096], ["Si", 1.0, 0.5, 0.3693], ["Si", 0.1667, 0.8333, 0.3693], ["Si", 0.0, 0.0, 0.3693], ["Si", 0.1667, 0.3333, 0.3693], ["Si", 0.3333, 0.6667, 0.3693], ["Si", 0.3333, 0.1667, 0.3693], ["Si", 0.5, 0.5, 0.3693], ["Si", 0.6667, 0.8333, 0.3693], ["Si", 0.5, 1.0, 0.3693], ["Si", 0.6667, 0.3333, 0.3693], ["Si", 0.8333, 0.6667, 0.3693], ["Si", 0.8333, 0.1667, 0.3693], ["C", 0.1667, 0.6667, 0.3559], ["C", 0.3333, 0.0, 0.3559], ["C", 0.1667, 0.1667, 0.3559], ["C", 0.3333, 0.5, 0.3559], ["C", 0.5, 0.8333, 0.3559], ["C", 0.5, 0.3333, 0.3559], ["C", 0.6667, 0.6667, 0.3559], ["C", 0.8333, 0.0, 0.3559], ["C", 0.6667, 0.1667, 0.3559], ["C", 0.8333, 0.5, 0.3559], ["C", 0.0, 0.8333, 0.3559], ["C", 0.0, 0.3333, 0.3559], ["H", 0.1667, 0.6667, 0.3331], ["H", 0.3333, 0.0, 0.3331], ["H", 0.1667, 0.1667, 0.3331], ["H", 0.3333, 0.5, 0.3331], ["H", 0.5, 0.8333, 0.3331], ["H", 0.5, 0.3333, 0.3331], ["H", 0.6667, 0.6667, 0.3331], ["H", 0.8333, 0.0, 0.3331], ["H", 0.6667, 0.1667, 0.3331], ["H", 0.8333, 0.5, 0.3331], ["H", 0.0, 0.8333, 0.3331], ["H", 0.0, 0.3333, 0.3331], ["Si", 0.9948, 0.4981, 0.0005], ["Si", 0.1746, 0.8375, 0.9998], ["Si", 0.9976, 0.9984, 0.0069], ["Si", 0.1607, 0.3284, 0.0021], ["Si", 0.3244, 0.6637, 0.9997], ["Si", 0.335, 0.1666, 1.0], ["Si", 0.4885, 0.4976, 0.9975], ["Si", 0.6644, 0.8356, 0.9968], ["Si", 0.5033, 0.0068, 0.9995], ["Si", 0.6645, 0.3356, 0.0004], ["Si", 0.8327, 0.6609, 0.9963], ["Si", 0.8342, 0.1716, 0.0012], ["C", 0.1635, 0.6667, 0.0137], ["C", 0.3366, 0.0028, 0.014], ["C", 0.1662, 0.1642, 0.0139], ["C", 0.3274, 0.4998, 0.0136], ["C", 0.4962, 0.8327, 0.0111], ["C", 0.4966, 0.3368, 0.0133], ["C", 0.6645, 0.6664, 0.0092], ["C", 0.8306, 0.9989, 0.0135], ["C", 0.6667, 0.1687, 0.0144], ["C", 0.8305, 0.5003, 0.0138], ["C", 0.9999, 0.8314, 0.0115], ["C", 0.9992, 0.334, 0.0145], ["Si", 0.1666, 0.6666, 0.0535], ["Si", 0.3351, 0.0007, 0.0537], ["Si", 0.1673, 0.1665, 0.0546], ["Si", 0.3324, 0.5006, 0.0536], ["Si", 0.4987, 0.8328, 0.0527], ["Si", 0.4998, 0.3345, 0.0532], ["Si", 0.6659, 0.6657, 0.0518], ["Si", 0.8321, 0.9993, 0.0542], ["Si", 0.6664, 0.1674, 0.0538], ["Si", 0.8322, 0.4999, 0.0534], ["Si", 0.9997, 0.8319, 0.0536], ["Si", 0.9996, 0.334, 0.0541], ["C", 0.1667, 0.5, 0.0669], ["C", 0.3333, 0.8333, 0.0669], ["C", 0.1667, 1.0, 0.0669], ["C", 0.3333, 0.3333, 0.0669], ["C", 0.5, 0.6667, 0.0669], ["C", 0.5, 0.1667, 0.0669], ["C", 0.6667, 0.5, 0.0669], ["C", 0.8333, 0.8333, 0.0669], ["C", 0.6667, 1.0, 0.0669], ["C", 0.8333, 0.3333, 0.0669], ["C", 0.0, 0.6667, 0.0669], ["C", 0.0, 0.1667, 0.0669], ["Si", 0.1667, 0.5, 0.1073], ["Si", 0.3333, 0.8333, 0.1073], ["Si", 0.1667, 1.0, 0.1073], ["Si", 0.3333, 0.3333, 0.1073], ["Si", 0.5, 0.6667, 0.1073], ["Si", 0.5, 0.1667, 0.1073], ["Si", 0.6667, 0.5, 0.1073], ["Si", 0.8333, 0.8333, 0.1073], ["Si", 0.6667, 1.0, 0.1073], ["Si", 0.8333, 0.3333, 0.1073], ["Si", 0.0, 0.6667, 0.1073], ["Si", 0.0, 0.1667, 0.1073], ["C", 0.1667, 0.6667, 0.1207], ["C", 0.3333, 0.0, 0.1207], ["C", 0.1667, 0.1667, 0.1207], ["C", 0.3333, 0.5, 0.1207], ["C", 0.5, 0.8333, 0.1207], ["C", 0.5, 0.3333, 0.1207], ["C", 0.6667, 0.6667, 0.1207], ["C", 0.8333, 0.0, 0.1207], ["C", 0.6667, 0.1667, 0.1207], ["C", 0.8333, 0.5, 0.1207], ["C", 0.0, 0.8333, 0.1207], ["C", 0.0, 0.3333, 0.1207], ["Si", 0.1667, 0.6667, 0.1609], ["Si", 0.3333, 0.0, 0.1609], ["Si", 0.1667, 0.1667, 0.1609], ["Si", 0.3333, 0.5, 0.1609], ["Si", 0.5, 0.8333, 0.1609], ["Si", 0.5, 0.3333, 0.1609], ["Si", 0.6667, 0.6667, 0.1609], ["Si", 0.8333, 0.0, 0.1609], ["Si", 0.6667, 0.1667, 0.1609], ["Si", 0.8333, 0.5, 0.1609], ["Si", 0.0, 0.8333, 0.1609], ["Si", 0.0, 0.3333, 0.1609], ["C", 1.0, 0.5, 0.1742], ["C", 0.1667, 0.8333, 0.1742], ["C", 0.0, 0.0, 0.1742], ["C", 0.1667, 0.3333, 0.1742], ["C", 0.3333, 0.6667, 0.1742], ["C", 0.3333, 0.1667, 0.1742], ["C", 0.5, 0.5, 0.1742], ["C", 0.6667, 0.8333, 0.1742], ["C", 0.5, 1.0, 0.1742], ["C", 0.6667, 0.3333, 0.1742], ["C", 0.8333, 0.6667, 0.1742], ["C", 0.8333, 0.1667, 0.1742], ["Si", 1.0, 0.5, 0.2146], ["Si", 0.1667, 0.8333, 0.2146], ["Si", 0.0, 0.0, 0.2146], ["Si", 0.1667, 0.3333, 0.2146], ["Si", 0.3333, 0.6667, 0.2146], ["Si", 0.3333, 0.1667, 0.2146], ["Si", 0.5, 0.5, 0.2146], ["Si", 0.6667, 0.8333, 0.2146], ["Si", 0.5, 1.0, 0.2146], ["Si", 0.6667, 0.3333, 0.2146], ["Si", 0.8333, 0.6667, 0.2146], ["Si", 0.8333, 0.1667, 0.2146], ["C", 0.1667, 0.6667, 0.228], ["C", 0.3333, 0.0, 0.228], ["C", 0.1667, 0.1667, 0.228], ["C", 0.3333, 0.5, 0.228], ["C", 0.5, 0.8333, 0.228], ["C", 0.5, 0.3333, 0.228], ["C", 0.6667, 0.6667, 0.228], ["C", 0.8333, 0.0, 0.228], ["C", 0.6667, 0.1667, 0.228], ["C", 0.8333, 0.5, 0.228], ["C", 0.0, 0.8333, 0.228], ["C", 0.0, 0.3333, 0.228], ["H", 0.1667, 0.6667, 0.2508], ["H", 0.3333, 0.0, 0.2508], ["H", 0.1667, 0.1667, 0.2508], ["H", 0.3333, 0.5, 0.2508], ["H", 0.5, 0.8333, 0.2508], ["H", 0.5, 0.3333, 0.2508], ["H", 0.6667, 0.6667, 0.2508], ["H", 0.8333, 0.0, 0.2508], ["H", 0.6667, 0.1667, 0.2508], ["H", 0.8333, 0.5, 0.2508], ["H", 0.0, 0.8333, 0.2508], ["H", 0.0, 0.3333, 0.2508], ["O", 0.6947, 0.653, 0.663], ["O", 0.8044, 0.8001, 0.7237], ["Al", 0.1173, 0.3045, 0.8459], ["O", 0.8531, 0.6531, 0.9623], ["O", 0.0264, 0.172, 0.8203], ["Al", 0.6471, 0.3539, 0.8942], ["O", 0.1574, 0.3082, 0.9674], ["Al", 0.84, 0.3491, 0.6407], ["O", 0.0568, 0.1174, 0.7193], ["O", 0.3575, 0.4747, 0.9089], ["O", 0.2704, 0.0115, 0.7231], ["O", 0.2089, 0.6127, 0.7471], ["O", 0.5345, 0.4039, 0.8013], ["O", 0.8139, 0.1721, 0.6185], ["Al", 0.577, 0.5889, 0.7998], ["O", 0.9813, 0.2861, 0.8689], ["O", 0.6817, 0.854, 0.6191], ["O", 0.6325, 0.4816, 0.7056], ["O", 0.2888, 0.8754, 0.8662], ["O", 0.9646, 0.9711, 0.7705], ["Ta", 0.9715, 0.8093, 0.7923], ["O", 0.3098, 0.6348, 0.8634], ["Ta", 0.259, 0.8904, 0.8287], ["O", 0.9654, 0.3964, 0.7245], ["O", 0.2968, 0.6438, 0.9624], ["O", 0.7981, 0.47, 0.6644], ["Al", 0.6905, 0.0307, 0.9484], ["O", 0.6917, 0.1911, 0.6633], ["Al", 0.8915, 0.9834, 0.7341], ["Al", 0.073, 0.1469, 0.7861], ["O", 0.072, 0.3845, 0.9222], ["Ta", 0.9476, 0.3245, 0.7994], ["O", 0.3153, 0.7685, 0.8114], ["O", 0.137, 0.4504, 0.8206], ["O", 0.692, 0.3549, 0.618], ["Al", 0.633, 0.1485, 0.843], ["O", 0.4739, 0.884, 0.7372], ["O", 0.9729, 0.3318, 0.6653], ["O", 0.7704, 0.6966, 0.7976], ["O", 0.2907, 0.3567, 0.8566], ["O", 0.3436, 0.1634, 0.9659], ["Ta", 0.4029, 0.6806, 0.7429], ["Ta", 0.8928, 0.2976, 0.9019], ["O", 0.504, 0.8719, 0.6653], ["O", 0.5283, 0.0356, 0.9635], ["O", 0.4757, 0.141, 0.7682], ["Ta", 0.4217, 0.4239, 0.6919], ["O", 0.2614, 0.2039, 0.6764], ["Al", 0.9309, 0.5711, 0.9407], ["Al", 0.6563, 0.3306, 0.685], ["O", 0.4405, 0.4918, 0.9638], ["O", 0.763, 0.1117, 0.9148], ["Al", 0.224, 0.1416, 0.7113], ["O", 0.9849, 0.9726, 0.6185], ["Al", 0.0168, 0.5625, 0.7457], ["Ta", 0.3182, 0.8271, 0.6462], ["O", 0.5862, 0.1991, 0.7122], ["Ta", 0.6675, 0.0143, 0.6467], ["O", 0.2027, 0.6532, 0.6669], ["Ta", 0.2641, 0.4642, 0.9429], ["Ta", 0.4522, 0.0506, 0.733], ["Al", 0.5006, 0.1899, 0.9489], ["O", 0.0309, 0.7274, 0.7669], ["Ta", 0.4429, 0.8219, 0.8801], ["O", 0.5167, 0.332, 0.6635], ["O", 0.4748, 0.5999, 0.829], ["O", 0.5332, 0.4966, 0.6174], ["O", 0.2058, 0.8485, 0.9663], ["O", 0.763, 0.2124, 0.8152], ["O", 0.3345, 0.1621, 0.6173], ["O", 0.9573, 0.8233, 0.674], ["O", 0.4489, 0.6, 0.7132], ["O", 0.8333, 0.1664, 0.9673], ["Al", 0.6719, 0.5003, 0.6385], ["O", 0.8087, 0.979, 0.6642], ["O", 0.5571, 0.7293, 0.8842], ["O", 0.9874, 0.2355, 0.7698], ["O", 0.6686, 0.8687, 0.9629], ["O", 0.2602, 0.245, 0.7813], ["O", 0.7182, 0.2765, 0.8704], ["O", 0.9363, 0.46, 0.778], ["O", 0.1646, 0.3499, 0.6201], ["O", 0.086, 0.6716, 0.9207], ["O", 0.321, 0.6634, 0.62], ["O", 0.5901, 0.4684, 0.8777], ["O", 0.4856, 0.6407, 0.774], ["O", 0.5128, 0.2185, 0.9135], ["Al", 0.3578, 0.1604, 0.6525], ["Ta", 0.8167, 0.6668, 0.6996], ["O", 0.9952, 0.4812, 0.6199], ["O", 0.6522, 0.3293, 0.9663], ["O", 0.9351, 0.6179, 0.7188], ["O", 0.3369, 0.9933, 0.6642], ["O", 0.187, 0.3857, 0.6931], ["Ta", 0.1873, 0.4727, 0.6522], ["Al", 0.2426, 0.7657, 0.9389], ["Al", 0.3098, 0.6117, 0.8261], ["O", 0.5013, 0.9818, 0.6183], ["O", 0.0509, 0.7743, 0.8265], ["O", 0.3607, 0.308, 0.7245], ["O", 0.8211, 0.4311, 0.9141], ["O", 0.3741, 0.5042, 0.6592], ["O", 0.188, 0.8301, 0.6182], ["Ta", 0.9815, 0.2633, 0.7042], ["O", 0.2036, 0.0087, 0.8034], ["O", 0.8205, 0.0911, 0.7204], ["O", 0.4023, 0.8404, 0.918], ["Ta", 0.8452, 0.8386, 0.6447], ["Ta", 0.455, 0.5264, 0.8724], ["Ta", 0.3999, 0.2097, 0.7967], ["O", 0.9901, 0.4929, 0.9667], ["O", 0.8256, 0.6702, 0.6183], ["O", 0.5739, 0.9762, 0.8576], ["O", 0.4501, 0.1088, 0.8278]]}, "definitions": "The barrier for holes is the channel's valence edge less the insulator's, and that for electrons is the insulator's conduction edge less the channel's. By our own rule, the glass's valence edge passes over one filled level for every 20 anions, which in oxides usually puts it 0.2 to 0.7 eV under the highest, and with nitrogen can put it further. Its conduction edge passes over up to as many empty levels that are spread over fewer than ten atoms.", "run_times": ["r²SCAN and HSE06 on the channel's crystal (8 atoms): 8 s on 16 vCPUs (Intel Xeon).", "melt, quench and vibrations of the glass with PET-MAD, 6 runs (108 atoms): 1,697 to 1,790 s each on 4 vCPUs (AMD EPYC).", "r²SCAN relaxation of the glass in the DFT code, 6 runs (108 atoms): 125 to 575 s each on 16 vCPUs (AMD EPYC).", "levels of the glass in the DFT code, once with HSE06 and twice with dielectric-dependent PBE0, 6 runs (108 atoms): 189 to 618 s each on 16 vCPUs (AMD EPYC, Intel Xeon).", "melt and quench of the insulator on the channel with PET-MAD, 10 runs (282 atoms): 605 to 2,704 s each on 16 vCPUs (AMD EPYC, Intel Xeon).", "r²SCAN relaxation of the stack in the DFT code, 10 runs (378 atoms): 206 to 705 s each on 16 vCPUs (AMD EPYC, Intel Xeon)."]}